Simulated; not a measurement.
{"material": "amorphous SiO₂/largely crystalline HfO₂ with an oxide layer of 50% Ga and 50% Sc", "family": "dipole layers between amorphous silica and largely crystalline hafnia", "design": {"dopant": "Ga", "codopant": "Sc", "share": 50}, "added_cations_1e14_per_cm2": {"Ga": 3.63, "Sc": 3.63}, "method": "Learned potentials made this structure. NEP89 quenched the two films, and PET-MAD relaxed them, and then, with every mass set to 25 u, melted the middle of the stack at 5000 K, held it at 3200 K for 4.5 ps, cooled it to 1400 K in 9 ps and then to 100 K, and relaxed it. r²SCAN at 500 eV (PAW, Γ point, dipole correction) then relaxed it for up to 12 steps, towards 0.12 eV/Å. Atoms tagged 0 stayed where the potentials put them, and those tagged 2 moved as one body. The undoped stacks' and crystalline oxides' values were calculated beforehand in the DFT code, with the same PAW files. A threshold shift is the vacuum step of a blank, which is the same stack with a layer of HfO₂, less this stack's.", "check_against_measurements": "This method missed its check: for six elements, differences between mean shifts were 0.32 V off, where 0.25 was allowed and predicting no change gives 0.44. That supports a large change's direction, and not its size. The other quantities are unchecked. No measured shift was compared for Ga. Measured with Sc alone, in other stacks: −0.05 V for a whole film of its oxide, with fixed charge taken out (Adachi et al., ECS Transactions 11(4), 157, 2007).", "limits": "There is no silicon channel, gate metal or fixed charge, and the layer was put at the interface by hand. The potentials have no explicit long-range electrostatics. PET-MAD's energies favour large dipoles more than r²SCAN's do, so it probably exaggerates differences between layers. The slab's free faces can set its gap. The melt's height is fixed by an assumed volume for each oxide, which the added thickness mostly repeats.", "note": "This is one small glass. Its step scatters from glass to glass by 0.6 to 1.2 V, depending on the layer, so only the mean of many is a prediction. A state's shares are as the DFT code divides it among the atoms, and another division would give other shares.", "zero_of_the_shifts": "The blank only adds HfO₂ to HfO₂, which should shift nothing, yet its vacuum step lies 0.26 ± 0.05 V from that of the stack with no layer, for an unknown cause. So the zero of these shifts is unsure by about that much, and those from the blank were mostly more negative than the measured ones. This layer's mean shift is negative from the blank and positive from the stack with no layer, so the calculation doesn't show which way it moves a threshold.", "threshold_shift_of_all_cells_V": {"mean": -0.052, "standard_error": 0.061, "cells": 126, "mean_from_the_stack_with_no_layer": 0.207}, "r2SCAN": {"vacuum_step_hafnia_less_silica_eV": -0.736, "slab_gap_eV": 3.983, "highest_filled_state_shares": {"O": 0.95, "Si": 0.0, "Hf": 0.04, "Ga": 0.0, "Sc": 0.01}, "lowest_empty_state_shares": {"O": 0.45, "Si": 0.0, "Hf": 0.49, "Ga": 0.03, "Sc": 0.03}, "threshold_shift_V": -0.647, "largest_force_left_eV_per_angstrom": 0.077, "dopants": {"Ga": {"effective_coordination_number": 3.84, "oxygen_bond_angstrom": 1.851, "share_of_its_oxygens_on_Si": 0.5, "share_of_its_oxygens_on_Hf": 0.64}, "Sc": {"effective_coordination_number": 4.34, "oxygen_bond_angstrom": 2.038, "share_of_its_oxygens_on_Si": 0.4, "share_of_its_oxygens_on_Hf": 0.73}}, "Si_O_Si_bridges": 40, "oxygens_on_one_Si": 16, "O_O_bonds": 0}, "structure_from_the_learned_potentials": {"cell_angstrom": [10.5, 10.5, 29.0], "elements": "O O O O O O O O Si O Si O O O Si O Si O O Si O Si O O Si Si Si O O O Si O O O Si O Si O O O Si O O O O O O O O Si Si Si Si O Si O O O O Si O O Si O Si O Si O O O Si Si Hf O O Hf Hf O O O O Hf O O O O O Hf O Hf O O O O Hf O O Hf O Hf O Hf O O O O O O Hf O O O O Hf Hf Hf O Hf O O Hf O O O Hf O Hf O O O Hf Hf O O Hf O Hf O O O Hf O Hf O Ga O O O Ga Sc O Ga O O O Sc O Sc Ga O Sc O O O", "tags": "00101010110110110010100000011110010101010110100010100010111100111010101121212222121221211112112121121212221122221211212211212212212211211112121111111111111111111111", "positions_angstrom": [[5.346, 7.885, 5.682], [6.791, 5.822, 6.082], [7.0, 10.305, 10.769], [0.037, 2.566, 6.898], [4.244, 6.243, 12.016], [3.437, 4.273, 8.316], [6.293, 5.842, 13.685], [1.665, 0.792, 5.929], [3.966, 7.821, 11.624], [5.55, 3.984, 11.798], [1.586, 2.216, 6.692], [7.241, 4.829, 10.033], [1.325, 0.636, 11.015], [2.336, 8.826, 7.428], [7.69, 0.872, 9.757], [1.37, 6.774, 9.429], [7.77, 0.373, 6.53], [4.191, 5.452, 6.058], [8.126, 3.542, 12.137], [1.474, 7.513, 7.904], [1.867, 2.938, 12.099], [8.383, 5.905, 6.352], [7.542, 0.557, 8.126], [5.347, 9.317, 7.878], [9.937, 8.491, 6.142], [5.214, 8.133, 8.993], [2.143, 9.734, 6.067], [6.912, 2.242, 10.162], [5.237, 8.733, 12.104], [3.93, 8.1, 9.988], [10.251, 0.493, 11.504], [5.153, 6.782, 8.077], [8.458, 3.424, 8.217], [0.198, 3.694, 13.99], [2.932, 2.97, 9.131], [3.532, 0.994, 12.647], [5.375, 6.476, 6.48], [7.796, 8.193, 12.255], [8.534, 5.994, 7.977], [1.881, 0.143, 14.496], [9.028, 3.075, 6.719], [9.923, 9.6, 12.221], [9.869, 4.953, 10.052], [8.937, 9.77, 6.231], [4.142, 9.752, 17.838], [9.098, 7.178, 5.605], [3.725, 9.862, 5.626], [1.899, 6.135, 7.125], [9.284, 0.873, 10.221], [8.52, 4.809, 9.087], [6.669, 8.822, 11.32], [2.922, 4.879, 6.886], [5.168, 9.394, 6.249], [10.449, 7.977, 7.596], [9.071, 8.571, 13.193], [0.84, 8.941, 5.362], [6.522, 7.989, 9.926], [1.63, 3.902, 9.739], [10.083, 7.332, 13.337], [0.994, 5.343, 10.158], [6.382, 10.398, 5.816], [2.355, 1.893, 8.078], [3.2, 0.984, 14.253], [3.556, 2.093, 10.306], [6.938, 3.597, 11.075], [8.192, 1.866, 6.022], [2.557, 1.594, 11.518], [2.261, 3.598, 6.094], [2.538, 2.541, 14.783], [8.988, 4.465, 5.867], [9.926, 5.816, 16.237], [5.125, 5.147, 12.868], [3.968, 2.441, 23.212], [10.21, 0.786, 16.17], [2.679, 4.194, 23.582], [8.288, 5.99, 19.651], [1.303, 4.193, 22.112], [0.181, 9.443, 21.816], [7.96, 5.936, 21.622], [7.955, 9.438, 21.621], [8.651, 5.683, 15.34], [3.965, 9.441, 23.213], [5.935, 4.333, 16.25], [5.434, 5.942, 21.815], [5.119, 7.691, 23.633], [1.547, 2.418, 17.991], [2.707, 9.441, 21.63], [5.07, 7.946, 17.64], [2.014, 6.126, 14.333], [0.318, 4.077, 18.352], [1.859, 6.118, 17.967], [7.925, 7.69, 23.574], [9.276, 0.516, 19.434], [1.605, 7.676, 20.0], [1.302, 7.694, 22.114], [9.481, 5.933, 17.887], [2.674, 0.691, 23.584], [2.904, 2.433, 19.506], [6.81, 0.551, 19.968], [3.971, 5.941, 23.21], [6.772, 2.378, 18.15], [6.554, 4.192, 22.107], [3.735, 7.549, 16.259], [10.366, 7.694, 23.637], [5.121, 4.192, 23.635], [2.677, 7.694, 23.586], [4.082, 4.111, 19.754], [9.431, 7.693, 19.86], [9.214, 9.441, 23.205], [2.711, 5.945, 21.629], [0.183, 2.443, 21.816], [5.43, 9.443, 21.817], [6.849, 4.392, 19.847], [9.215, 2.442, 23.206], [8.022, 9.34, 19.425], [2.082, 4.211, 13.634], [5.117, 0.692, 23.637], [5.536, 4.066, 18.309], [7.924, 0.694, 23.57], [10.364, 0.692, 23.634], [0.239, 0.786, 18.031], [0.339, 7.216, 16.214], [7.926, 4.194, 23.583], [1.592, 4.228, 19.948], [6.547, 0.693, 22.105], [7.957, 2.45, 21.622], [0.328, 7.746, 18.375], [0.186, 5.944, 21.821], [10.368, 4.19, 23.636], [1.545, 0.747, 19.967], [1.3, 0.693, 22.112], [9.215, 5.94, 23.208], [4.246, 2.579, 17.635], [9.355, 4.234, 19.835], [6.549, 7.693, 22.104], [9.551, 2.565, 18.023], [2.899, 9.59, 19.472], [6.879, 7.587, 19.801], [4.154, 4.314, 13.918], [2.709, 2.439, 21.63], [3.162, 6.024, 19.55], [5.431, 2.443, 21.817], [8.215, 2.357, 19.498], [4.591, 1.089, 15.062], [6.829, 5.749, 15.403], [0.452, 4.582, 16.364], [1.344, 9.466, 18.082], [4.062, 7.866, 19.52], [1.289, 7.134, 12.896], [0.45, 1.572, 14.635], [9.193, 8.905, 17.679], [2.176, 6.732, 16.1], [8.532, 9.112, 14.623], [4.799, 5.943, 18.191], [10.045, 1.573, 12.694], [5.498, 0.719, 18.315], [2.541, 8.224, 12.233], [4.502, 2.975, 15.614], [7.948, 8.767, 16.306], [4.089, 0.825, 19.764], [10.016, 3.538, 12.189], [6.742, 9.564, 17.683], [1.19, 5.49, 11.807], [6.72, 7.328, 16.416]]}, "structure_after_r2SCAN": {"cell_angstrom": [10.5, 10.5, 29.0], "elements": "O O O O O O O O Si O Si O O O Si O Si O O Si O Si O O Si Si Si O O O Si O O O Si O Si O O O Si O O O O O O O O Si Si Si Si O Si O O O O Si O O Si O Si O Si O O O Si Si Hf O O Hf Hf O O O O Hf O O O O O Hf O Hf O O O O Hf O O Hf O Hf O Hf O O O O O O Hf O O O O Hf Hf Hf O Hf O O Hf O O O Hf O Hf O O O Hf Hf O O Hf O Hf O O O Hf O Hf O Ga O O O Ga Sc O Ga O O O Sc O Sc Ga O Sc O O O", "tags": "00101010110110110010100000011110010101010110100010100010111100111010101121212222121221211112112121121212221122221211212211212212212211211112121111111111111111111111", "positions_angstrom": [[5.346, 7.885, 5.682], [6.791, 5.822, 6.082], [7.024, 10.369, 10.739], [0.037, 2.566, 6.898], [4.172, 6.38, 11.867], [3.437, 4.273, 8.316], [6.254, 6.019, 13.472], [1.665, 0.792, 5.929], [3.912, 7.966, 11.545], [5.462, 4.093, 11.703], [1.586, 2.216, 6.692], [7.226, 4.869, 10.003], [1.341, 0.786, 10.964], [2.336, 8.826, 7.428], [7.67, 0.95, 9.725], [1.352, 6.774, 9.424], [7.77, 0.373, 6.53], [4.191, 5.452, 6.058], [8.022, 3.555, 12.118], [1.474, 7.513, 7.904], [1.845, 3.051, 12.17], [8.383, 5.905, 6.352], [7.542, 0.557, 8.126], [5.347, 9.317, 7.878], [9.937, 8.491, 6.142], [5.214, 8.133, 8.993], [2.143, 9.734, 6.067], [6.834, 2.295, 10.109], [5.181, 8.865, 12.046], [3.891, 8.198, 9.912], [10.256, 0.606, 11.377], [5.153, 6.782, 8.077], [8.458, 3.424, 8.217], [0.083, 3.729, 13.957], [2.932, 2.97, 9.131], [3.504, 1.113, 12.696], [5.375, 6.476, 6.48], [7.746, 8.313, 12.274], [8.534, 5.994, 7.977], [1.948, 0.285, 14.605], [9.028, 3.075, 6.719], [9.928, 9.659, 11.967], [9.858, 4.931, 10.057], [8.937, 9.77, 6.231], [4.176, 10.22, 17.614], [9.098, 7.178, 5.605], [3.725, 9.862, 5.626], [1.899, 6.135, 7.125], [9.276, 1.036, 10.126], [8.52, 4.809, 9.087], [6.635, 8.91, 11.306], [2.922, 4.879, 6.886], [5.168, 9.394, 6.249], [10.449, 7.977, 7.596], [9.098, 8.743, 13.057], [0.84, 8.941, 5.362], [6.502, 8.017, 9.948], [1.617, 3.904, 9.734], [10.068, 7.472, 13.209], [0.987, 5.343, 10.152], [6.382, 10.398, 5.816], [2.355, 1.893, 8.078], [3.235, 1.17, 14.317], [3.567, 2.167, 10.342], [6.858, 3.646, 11.032], [8.192, 1.866, 6.022], [2.549, 1.727, 11.562], [2.261, 3.598, 6.094], [2.55, 2.717, 14.783], [8.988, 4.465, 5.867], [9.972, 6.271, 16.004], [5.049, 5.303, 12.728], [4.052, 2.925, 22.99], [10.124, 1.118, 16.095], [2.763, 4.678, 23.36], [8.37, 6.476, 19.434], [1.386, 4.677, 21.89], [0.264, 9.927, 21.593], [8.044, 6.42, 21.399], [8.038, 9.922, 21.398], [8.669, 6.071, 15.149], [4.048, 9.925, 22.99], [5.95, 4.75, 16.042], [5.517, 6.426, 21.592], [5.202, 8.175, 23.411], [1.614, 2.911, 17.777], [2.79, 9.925, 21.407], [5.096, 8.411, 17.373], [2.047, 6.356, 14.202], [0.392, 4.57, 18.134], [1.916, 6.586, 17.741], [8.008, 8.174, 23.351], [9.327, 0.989, 19.235], [1.678, 8.143, 19.77], [1.385, 8.178, 21.891], [9.543, 6.374, 17.648], [2.757, 1.175, 23.361], [2.984, 2.912, 19.29], [6.868, 1.024, 19.733], [4.054, 6.425, 22.988], [6.831, 2.849, 17.918], [6.637, 4.677, 21.885], [3.758, 8.008, 16.004], [10.449, 8.178, 23.415], [5.204, 4.676, 23.412], [2.76, 8.178, 23.363], [4.159, 4.591, 19.551], [9.518, 8.147, 19.657], [9.297, 9.925, 22.982], [2.794, 6.429, 21.406], [0.266, 2.927, 21.594], [5.513, 9.927, 21.595], [6.933, 4.853, 19.612], [9.299, 2.926, 22.983], [8.068, 9.809, 19.212], [1.949, 4.363, 13.714], [5.2, 1.176, 23.414], [5.59, 4.542, 18.1], [8.007, 1.178, 23.347], [10.447, 1.176, 23.411], [0.308, 1.288, 17.904], [0.379, 7.675, 15.977], [8.01, 4.678, 23.36], [1.67, 4.724, 19.721], [6.63, 1.177, 21.882], [8.04, 2.934, 21.399], [0.386, 8.218, 18.146], [0.269, 6.428, 21.598], [10.451, 4.675, 23.413], [1.61, 1.239, 19.749], [1.383, 1.177, 21.889], [9.298, 6.424, 22.985], [4.301, 3.033, 17.46], [9.447, 4.736, 19.626], [6.633, 8.177, 21.881], [9.624, 3.056, 17.832], [2.958, 10.054, 19.25], [6.95, 8.068, 19.595], [4.074, 4.52, 13.8], [2.792, 2.923, 21.408], [3.225, 6.5, 19.332], [5.514, 2.927, 21.594], [8.263, 2.853, 19.273], [4.665, 1.361, 15.047], [6.844, 6.148, 15.174], [0.542, 5.06, 16.105], [1.373, 9.948, 17.889], [4.126, 8.34, 19.271], [1.266, 7.261, 12.753], [0.428, 1.633, 14.511], [9.197, 9.285, 17.487], [2.215, 7.153, 15.883], [8.676, 9.467, 14.442], [4.85, 6.416, 17.96], [10.006, 1.628, 12.599], [5.546, 1.18, 18.084], [2.482, 8.395, 12.114], [4.591, 3.294, 15.45], [7.985, 9.196, 16.101], [4.149, 1.289, 19.547], [9.92, 3.608, 12.155], [6.782, 10.016, 17.441], [1.146, 5.547, 11.79], [6.738, 7.763, 16.14]]}, "run_times": ["melt and quench of 2 cells with the learned potential PET-MAD, 64 runs (164 atoms): 2,582 to 6,351 s each on 4 vCPUs (AMD EPYC, Intel Xeon).", "r²SCAN relaxation, 127 runs (164 atoms): 113 to 1,102 s each on 16 vCPUs (AMD EPYC, Intel Xeon).", "HSE06 single point, 4 runs (164 atoms): 692 to 893 s each on 16 vCPUs (AMD EPYC, Intel Xeon)."]}